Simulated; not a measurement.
{"molecule": "RhF5", "what": "How rhodium pentafluoride ionises, takes up an electron and breaks into ions, in the gas", "formula": "F5Rh", "about": "Each species is calculated as one molecule in vacuum, in its lowest form found. Molecules are chosen to fill series, and some have never been made.", "series": ["The ions of MF5, in the gas", "The ions of RhFₙ, in the gas", "Ions by the loss of F from MF5, in the gas", "Ions by the loss of F from RhFₙ, in the gas"], "method": {"program": "PySCF 2.15.1, with density fitting. Our own code converges most of its orbitals, by direct minimisation, moves the atoms, and does some of its sums in a faster order.", "structures": "Relaxed in ωB97X-D3(BJ) and def2-TZVP (def2-SVP on C and H past 12 atoms), with core potentials beyond Kr, and with diffuse s and p functions for an anion. Differences of its forces gave the harmonic vibrations. Hirshfeld's charges and spins rest on spherical, spin-restricted Hartree–Fock atoms in their ground configurations, with fractional fillings.", "search": "A neutral's shapes, conformers and spins were searched with the learned potential OrbMol-v2, and then with DFT. Each ion was relaxed in its likely spins, first in def2-SVP, from the neutral's structure, from forms that the potential proposed and, with up to 8 atoms, from stretched and bent ones. It's the lowest form that any start reached, even if its bonds changed. Other isomers weren't searched for, and may lie lower.", "energies": "Differences of single points on those structures, with all electrons and scalar relativity (X2C), in x2c-TZVPPall with diffuse s, p and d functions (on H, x2c-TZVPall with a diffuse s). Each electronic state is the lowest found in ωB97X-D3(BJ), and the other methods start from it. Open shells are unrestricted, and so is a singlet where that was found to lower it. The main method is ωB97M-V, whose VV10 term is added after convergence, and B2GP-PLYP is a double hybrid. Each species has the spin that is lowest in ωB97M-V, unless all three other functionals put another lower. PBE0, and r²SCAN more so, tend to spread a hole or an extra electron too widely, which makes such ions too stable. An anion counts only if it holds its electron, in ωB97M-V and at its own structure, since the energy of one that doesn't depends on the basis.", "CCSD(T)": "On BHandHLYP's determinant of the same state, in x2c-QZVPPall with diffuse s to f functions (on H, x2c-TZVPPall with diffuse s and p). The empty orbitals are cut to the natural ones with fillings over about 10⁻⁴, and MP2 adds the rest. The valence is correlated, with the outer core of groups 1 to 12 and the filled d shell of groups 13 and 14. It isn't extrapolated to a complete basis.", "shared_terms": "Every method's value includes the same spin–orbit shift, from two-component X2C with Boettger's screening, in a split-valence basis, with 30% exact and 70% non-collinear Slater exchange, whose spin part is scaled where a transition metal's spin would otherwise change. In tests that scaling itself lowered a state by up to 0.14 eV (2% of an ionisation energy), and which states had it isn't recorded. The shift can also miss much of a degenerate level's lowering, which matters most in small radicals of heavy metals. Adiabatic values and thresholds are for 0 K, with the same unscaled zero-point energies. Vertical ones have none. An affinity is positive where the anion lies below the neutral."}, "checks_against_measurements": ["On 24 measured vertical ionisation energies of transition metals' compounds (d⁰ and d¹⁰ halides and oxides, metallocenes and two carbonyls), ωB97M-V is off by a mean of 0.22 eV (2.3%), which passes the limit of 5% that was set beforehand, as do its trends. It had no case like this one, so this counts as unchecked.", "On 23 measured adiabatic ionisation energies of transition metals' compounds (small oxides, carbonyls, Cp compounds and three monofluorides), ωB97M-V is off by a mean of 0.22 eV (2.9%), which passes the limit of 5% that was set beforehand, as do its trends. It had no case like this one, so this counts as unchecked.", "On 36 measured adiabatic electron affinities of transition metals' compounds (mostly oxides and carbonyls, with only two halides), ωB97M-V is off by a mean of 0.20 eV (9.8%), which passes the limit of 12% that was set beforehand, as do its trends. It had no case like this one, so this counts as unchecked.", "On 14 measured vertical detachment energies (two thirds of them of metal halides' closed-shell anions), ωB97M-V is off by a mean of 0.13 eV (2.7%), but that is too few to judge. It gave no value for 1 more. Its mean signed error is -2.0%, and its largest is 0.22 eV. Its differences between related molecules are 17% off, and 5 of the 5 that are clearly not zero have the right sign. The other methods' mean errors are PBE0-D3(BJ) 11.1% on 14, r²SCAN-D4 15.0% on 14, B2GP-PLYP-D3(BJ) 5.4% on 14, CCSD(T) 1.2% on 14.", "On 16 measured thresholds of dissociative ionisation (of halomethanes, three hydrides and three carbonyls), ωB97M-V is off by a mean of 0.25 eV (2.1%), which passes the limit of 3% that was set beforehand, as do its trends. It had no case like this one, so this counts as unchecked.", "Vertical affinities and the other thresholds have no check of their own."], "check_of_the_search": "120 of these molecules, of up to 25 atoms, were drawn at random and calculated again from other starts, with twice the search. Of 63 main-group ones, 59 kept their ionisation energies and adiabatic affinity within 0.05 eV (about 0.5% of an ionisation energy), and in 1 a value changed by over 0.2 eV or only one search found the ion. Of 57 with a transition metal, 54 kept their ionisation energies and adiabatic affinity within 0.05 eV (about 0.5% of an ionisation energy), and in none a value changed by over 0.2 eV or only one search found the ion.", "check_in_a_second_code": "Psi4 1.11 repeated ωB97M-V's single points for 56 small molecules drawn at random, from its own first guess and with no search for the electronic state. Of 99 adiabatic ionisation energies and affinities, 88 agree within 0.02 eV (about 0.2% of an ionisation energy, or 1% of an affinity), and 9 differ by over 0.1 eV. In 8 of those Psi4's total energies are the higher, as they would be if it stopped in a higher state. The median difference is 0.3 meV. ", "doubts": ["Some of these results are doubtful; see the notes after them."], "ionisation": {"vertical_ionisation_energy": {"eV": {"ωB97M-V": 13.2, "PBE0-D3(BJ)": 12.78, "r²SCAN-D4": 12.06, "B2GP-PLYP-D3(BJ)": 12.89, "CCSD(T)": 12.84}, "agreement": "They agree on its sign, and span 1.14 eV (9% of ωB97M-V's).", "of_which_eV": {"spin–orbit": 0.03}}, "adiabatic_ionisation_energy": {"eV": {"ωB97M-V": 12.98, "PBE0-D3(BJ)": 12.6, "r²SCAN-D4": 12.01, "B2GP-PLYP-D3(BJ)": 12.58, "CCSD(T)": 12.73}, "agreement": "They agree on its sign, and span 0.97 eV (7% of ωB97M-V's).", "of_which_eV": {"zero-point": 0.01, "spin–orbit": 0.03}}, "the_ion's_relaxation_from_the_neutral's_structure_in_ωB97M-V_eV": -0.23, "the_orbital_that_is_emptied_in_ωB97M-V": {"percent_on": {"F 2p": 54, "Rh 4d": 45}, "rms_radius_Å": 1.5, "without_that_electron_it_is_a": "quartet"}}, "attachment": {"vertical_electron_affinity": {"eV": {"ωB97M-V": 5.57, "PBE0-D3(BJ)": 5.18, "r²SCAN-D4": 4.58, "B2GP-PLYP-D3(BJ)": 5.22, "CCSD(T)": 5.43}, "agreement": "They agree on its sign, and span 0.99 eV (18% of ωB97M-V's).", "of_which_eV": {"spin–orbit": 0.09}}, "adiabatic_electron_affinity": {"eV": {"ωB97M-V": 6.04, "PBE0-D3(BJ)": 5.63, "r²SCAN-D4": 5.16, "B2GP-PLYP-D3(BJ)": 5.71, "CCSD(T)": 5.9}, "agreement": "They agree on its sign, and span 0.88 eV (15% of ωB97M-V's).", "of_which_eV": {"zero-point": 0.03, "spin–orbit": 0.03}}, "anion's_vertical_detachment_energy": {"eV": {"ωB97M-V": 6.34, "PBE0-D3(BJ)": 5.9, "r²SCAN-D4": 5.22, "B2GP-PLYP-D3(BJ)": 6.24, "CCSD(T)": 6.11}, "agreement": "They agree on its sign, and span 1.12 eV (18% of ωB97M-V's).", "of_which_eV": {"spin–orbit": -0.04}}, "the_ion's_relaxation_from_the_neutral's_structure_in_ωB97M-V_eV": -0.5, "the_extra_electron's_orbital_in_the_relaxed_anion_in_ωB97M-V": {"percent_on": {"Rh 4d": 59, "F 2p": 40}, "rms_radius_Å": 1.4, "without_that_electron_it_is_a": "triplet"}}, "breaking": {"a_threshold_is": "The least energy that an electron has to bring, for two parts at rest in their lowest forms. An ion can appear later than that, since no barrier or rate of breaking is calculated, and attachment happens only at the molecule's resonances, which aren't calculated either. A negative threshold means that the step gives out energy. To break a bond into neutrals or an ion pair, an electron usually has to excite the molecule first, which can take several eV more than the energy given. Only the breaks that are listed were calculated, and another, such as one within a ligand or the loss of H2 or HX, may need less.", "breaks": [{"parts": [{"species": "RhF4", "name": "rhodium tetrafluoride", "spins": {"RhF4": "quartet", "RhF4⁺": "singlet", "RhF4⁻": "triplet"}, "in_ωB97M-V_eV": {"adiabatic ionisation energy": 12.36, "adiabatic electron affinity": 5.12}}, {"species": "F", "name": "fluorine atom", "spins": {"F": "doublet", "F⁺": "triplet", "F⁻": "singlet"}, "in_ωB97M-V_eV": {"adiabatic ionisation energy": 17.43, "adiabatic electron affinity": 3.34}}], "thresholds": [{"bond dissociation energy at 0 K": "RhF5 → RhF4 + F", "eV": {"ωB97M-V": 1.38, "PBE0-D3(BJ)": 1.44, "r²SCAN-D4": 1.85, "B2GP-PLYP-D3(BJ)": 1.49, "CCSD(T)": 1.42}, "agreement": "They agree on its sign, and span 0.47 eV (34% of ωB97M-V's).", "of_which_eV": {"zero-point": -0.08, "spin–orbit": 0.02}}, {"dissociative ionisation": "e⁻ + RhF5 → RhF4⁺ + F + 2 e⁻", "eV": {"ωB97M-V": 13.75, "PBE0-D3(BJ)": 13.86, "r²SCAN-D4": 14.15, "B2GP-PLYP-D3(BJ)": 13.76, "CCSD(T)": 13.77}, "agreement": "They agree on its sign, and span 0.40 eV (3% of ωB97M-V's).", "of_which_eV": {"zero-point": -0.09, "spin–orbit": 0.0}, "dissociation_energy_of_RhF5⁺_into_these_in_ωB97M-V_eV": 0.76}, {"dissociative ionisation": "e⁻ + RhF5 → RhF4 + F⁺ + 2 e⁻", "eV": {"ωB97M-V": 18.81, "PBE0-D3(BJ)": 18.88, "r²SCAN-D4": 19.38, "B2GP-PLYP-D3(BJ)": 18.86, "CCSD(T)": 18.75}, "agreement": "They agree on its sign, and span 0.63 eV (3% of ωB97M-V's).", "of_which_eV": {"zero-point": -0.08, "spin–orbit": 0.02}, "dissociation_energy_of_RhF5⁺_into_these_in_ωB97M-V_eV": 5.83}, {"dissociative attachment": "e⁻ + RhF5 → RhF4⁻ + F", "eV": {"ωB97M-V": -3.73, "PBE0-D3(BJ)": -3.33, "r²SCAN-D4": -2.52, "B2GP-PLYP-D3(BJ)": -3.36, "CCSD(T)": -3.59}, "agreement": "They agree on its sign, and span 1.21 eV (32% of ωB97M-V's).", "of_which_eV": {"zero-point": -0.11, "spin–orbit": -0.05}, "dissociation_energy_of_RhF5⁻_into_these_in_ωB97M-V_eV": 2.31}, {"dissociative attachment": "e⁻ + RhF5 → RhF4 + F⁻", "eV": {"ωB97M-V": -1.95, "PBE0-D3(BJ)": -1.78, "r²SCAN-D4": -1.43, "B2GP-PLYP-D3(BJ)": -1.86, "CCSD(T)": -1.92}, "agreement": "They agree on its sign, and span 0.52 eV (27% of ωB97M-V's).", "of_which_eV": {"zero-point": -0.08, "spin–orbit": 0.02}, "dissociation_energy_of_RhF5⁻_into_these_in_ωB97M-V_eV": 4.09}, {"ion pair": "e⁻ + RhF5 → RhF4⁺ + F⁻ + e⁻", "eV": {"ωB97M-V": 10.41, "PBE0-D3(BJ)": 10.64, "r²SCAN-D4": 10.86, "B2GP-PLYP-D3(BJ)": 10.4, "CCSD(T)": 10.42}, "agreement": "They agree on its sign, and span 0.46 eV (4% of ωB97M-V's).", "of_which_eV": {"zero-point": -0.09, "spin–orbit": 0.0}}]}], "notes": ["In ωB97M-V the lowest dissociative ionisation here is e⁻ + RhF5 → RhF4⁺ + F + 2 e⁻, at 13.75 eV. It's the lowest in the other methods too.", "In ωB97M-V the lowest dissociative attachment here is e⁻ + RhF5 → RhF4⁻ + F, at -3.73 eV. It's the lowest in the other methods too."]}, "structures": [{"species": "RhF5", "spin": "triplet", "⟨S²⟩_in_ωB97M-V": 2.01, "spins_relaxed": ["singlet", "triplet", "quintet"], "electronic_energies_of_other_low_spins_over_this_one_eV": {"singlet": {"ωB97M-V": 0.26, "PBE0-D3(BJ)": 0.25, "r²SCAN-D4": 0.23, "B2GP-PLYP-D3(BJ)": 0.22, "note": "This is a mixture of spins (⟨S²⟩ is 1.01 in ωB97M-V), so the pure singlet's gap may differ much. It's probably about twice as large."}, "quintet": {"ωB97M-V": 0.52, "PBE0-D3(BJ)": 0.36, "r²SCAN-D4": 0.18, "B2GP-PLYP-D3(BJ)": 0.45}}, "starts_relaxed": {"by the learned potential": 54, "by DFT": 16}, "in_ωB97X-D3(BJ)": {"parts": [{"part": "Rh", "count": 1, "Hirshfeld_charge_e": 0.99, "Hirshfeld_spin": 1.26}, {"part": "F", "count": 2, "distances_Å": {"Rh–F": 1.803}, "Hirshfeld_charge_e": -0.18, "Hirshfeld_spin": 0.22}, {"part": "F", "count": 2, "distances_Å": {"Rh–F": 1.847}, "Hirshfeld_charge_e": -0.25, "Hirshfeld_spin": 0.11}, {"part": "F", "count": 1, "distances_Å": {"Rh–F": 1.791}, "Hirshfeld_charge_e": -0.13, "Hirshfeld_spin": 0.07}], "angles_degrees": {"F–Rh–F": [90, 91, 100, 159, 177]}, "zero_point_energy_eV": 0.316, "harmonic_wavenumbers_cm⁻¹": "162 168 197 232 273 279 282 628 692 710 737 743", "atoms_Å": "Rh 0.000 0.000 0.000; F 0.311 1.517 -0.925; F 1.799 -0.411 -0.085; F -1.808 0.380 0.001; F -0.373 -1.734 0.323; F 0.173 0.607 1.676"}}, {"species": "RhF5⁺", "spin": "quartet", "⟨S²⟩_in_ωB97M-V": 3.77, "spins_relaxed": ["doublet", "quartet"], "electronic_energies_of_other_low_spins_over_this_one_eV": {"doublet": {"ωB97M-V": 0.28, "PBE0-D3(BJ)": 0.45, "r²SCAN-D4": 0.61, "B2GP-PLYP-D3(BJ)": 1.05}}, "starts_relaxed": {"by the learned potential": 40, "by DFT": 17}, "in_ωB97X-D3(BJ)": {"parts": [{"part": "Rh", "count": 1, "Hirshfeld_charge_e": 1.22, "Hirshfeld_spin": 1.6}, {"part": "F", "count": 4, "distances_Å": {"Rh–F": 1.785}, "Hirshfeld_charge_e": -0.06, "Hirshfeld_spin": 0.32}, {"part": "F", "count": 1, "distances_Å": {"Rh–F": 1.757}, "Hirshfeld_charge_e": 0.0, "Hirshfeld_spin": 0.14}], "angles_degrees": {"F–Rh–F": [89, 98, 164]}, "zero_point_energy_eV": 0.33, "harmonic_wavenumbers_cm⁻¹": "129 202 207 249 263 264 320 664 729 760 766 766", "atoms_Å": "Rh 0.000 0.000 0.000; F 0.265 1.558 -0.831; F 1.671 -0.466 -0.422; F -1.758 0.308 -0.056; F -0.348 -1.715 0.352; F 0.294 0.540 1.646"}}, {"species": "RhF5⁻", "spin": "doublet", "⟨S²⟩_in_ωB97M-V": 0.75, "spins_relaxed": ["doublet", "quartet", "sextet"], "electronic_energies_of_other_low_spins_over_this_one_eV": {"quartet": {"ωB97M-V": 0.54, "PBE0-D3(BJ)": 0.43, "r²SCAN-D4": 0.35, "B2GP-PLYP-D3(BJ)": 0.49}}, "starts_relaxed": {"by the learned potential": 38, "by DFT": 17}, "in_ωB97X-D3(BJ)": {"parts": [{"part": "Rh", "count": 1, "Hirshfeld_charge_e": 0.73, "Hirshfeld_spin": 0.76}, {"part": "F", "count": 4, "distances_Å": {"Rh–F": 1.884}, "Hirshfeld_charge_e": -0.36, "Hirshfeld_spin": 0.07}, {"part": "F", "count": 1, "distances_Å": {"Rh–F": 1.858}, "Hirshfeld_charge_e": -0.29, "Hirshfeld_spin": -0.03}], "angles_degrees": {"F–Rh–F": [90, 93, 174]}, "zero_point_energy_eV": 0.285, "harmonic_wavenumbers_cm⁻¹": "167 167 194 229 230 260 281 548 616 617 618 676", "atoms_Å": "Rh 0.000 0.000 0.000; F 0.340 1.713 -0.708; F 1.826 -0.431 -0.178; F -1.847 0.367 -0.018; F -0.363 -1.775 0.516; F 0.200 0.577 1.754"}}], "notes_on_the_results": {"doubts": ["ωB97M-V is 0.36 eV from CCSD(T) for the vertical ionisation energy, so the main value is unsure.", "CCSD(T) is unsure, since its triples move it by 0.91 eV for e⁻ + RhF5 → RhF4⁻ + F (and over 0.6 eV for the vertical electron affinity, the adiabatic ionisation energy, the anion's vertical detachment energy and the vertical ionisation energy).", "The methods disagree on the spin of RhF4⁺: the triplet is lower in r²SCAN-D4, by up to 0.02 eV. The relaxed RhF4⁺ is taken as the singlet in every method.", "In the reference determinant of B2GP-PLYP-D3(BJ), RhF5 at the anion's structure is a mixture of spins (⟨S²⟩ is 2.24, against 2.00 for a pure triplet), which makes B2GP-PLYP-D3(BJ) less sure."]}, "run_times": ["search over shapes, conformers and spins, with the learned potential OrbMol-v2, 2 runs (5 to 6 atoms): 23 to 31 s each on 4 vCPUs (AMD EPYC).", "ωB97X-D3(BJ) relaxations of a neutral species, with its vibrations, and its single points in four functionals and with spin–orbit coupling, and its ions at that structure, its Hartree–Fock orbitals and its dipole in small fields, in PySCF, 3 runs (1 to 6 atoms): 14 to 4,118 s each on 4 vCPUs (AMD EPYC).", "CCSD(T) in a quadruple-zeta basis, in PySCF, 6 runs (6 atoms): 1,631 to 2,985 s each on 32 vCPUs (AMD EPYC, Intel Xeon).", "search over the ions' shapes, conformers and spins, with the learned potential OrbMol-v2, 2 runs (5 to 6 atoms): 39 to 45 s each on 4 vCPUs (AMD EPYC).", "ωB97X-D3(BJ) relaxations of a cation, with its vibrations, and its single points in four functionals and with spin–orbit coupling, in PySCF, 3 runs (1 to 6 atoms): 10 to 2,096 s each on 4 vCPUs (AMD EPYC).", "ωB97X-D3(BJ) relaxations of an anion, with its vibrations, and its single points in four functionals and with spin–orbit coupling, in PySCF, 3 runs (1 to 6 atoms): 13 to 2,466 s each on 4 vCPUs (AMD EPYC).", "CCSD(T) in a quadruple-zeta basis, in PySCF, 6 runs (5 atoms): 471 to 1,610 s each on 16 vCPUs (AMD EPYC).", "CCSD(T) in a quadruple-zeta basis, in PySCF, 3 runs (1 atoms): 7 to 8 s each on 4 vCPUs (AMD EPYC)."]}